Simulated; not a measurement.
{"formula": "CsFeCl4", "space_group": "Pnma", "property": "band gap and magnetic moments under pressure", "method": {"name": "r²SCAN+U+rVV10 (U = 2.5 eV on Fe), from cells of slightly less and more volume with the shape and atoms relaxed, at 0 K", "program": "dft", "known_error": "In our tests of r²SCAN on nine mostly stiff crystals without moments, the gap's dE/d ln V was on average 1.0 eV from the measured one and its dE/dP 7 meV per GPa, though a soft crystal's error per GPa can be many times that, and those tests say nothing of a magnet's slopes."}, "notes": ["The remaining notes are on the crystal's structure and ground state.", "In our tests on five chlorides and bromides, the gap in r²SCAN with a U was up to 1.5 eV too narrow.", "r²SCAN+U+rVV10 can choose the wrong magnetic order, or give one to a crystal that really has none."], "caution": "Some of these results are doubtful; see the notes after them.", "values": {"gap_slope_with_pressure_meV_per_GPa": -69.5, "gap_slope_with_log_volume_eV": 0.87, "least_direct_gap_slope_with_log_volume_eV": 0.87, "log_moment_slope_with_log_volume": 0.03, "hydrostatic_bulk_modulus_GPa": 12.5}, "structure": {"cell": {"a": 11.643, "b": 7.02, "c": 9.254}, "sites": [["Cs", "4c", 0.1796, 0.25, 0.173], ["Fe", "4c", 0.0726, 0.25, 0.6926], ["Cl", "4c", 0.2281, 0.25, 0.5567], ["Cl", "4c", 0.4111, 0.25, 0.9311], ["Cl", "8d", 0.0824, -0.0013, 0.8353]], "relaxed_in": "r²SCAN+U+rVV10 (U = 2.5 eV on Fe)", "starting_structure": "a measured one from the Crystallography Open Database"}, "ground_state": {"method": "r²SCAN+U+rVV10", "program": "dft", "energy_above_hull_meV_per_atom": 9, "band_gap_eV": 2.83, "magnetic_order": "antiferromagnetic"}, "notes_on_the_results": {"notes": ["With 2% less and more volume (steps of 0.02 in ln V), and the shape and atoms relaxed, in the same magnetic order, the pressure changes by +0.26 and −0.24 GPa, which is a bulk modulus of 12.5 GPa. Each 1% of volume changes a by 0.29%, b by 0.27% and c by 0.44%.", "The r²SCAN+U+rVV10 gap changes by −18 meV when squeezed and by +17 meV when stretched, so dE/d ln V is 0.87 eV and dE/dP is −69.5 meV per GPa.", "The gap stays direct, so the least direct gap has nearly the same slope.", "The integral of the spin density's size, which is 0.84 μB per atom, changes by −0.07% when squeezed and by +0.07% when stretched, so d ln m/d ln V is 0.03.", "A slope of under 1 eV in the volume is within the method's error, so even its sign is unsure."]}, "run_times": {"this_property": ["r²SCAN+U+rVV10 relaxation in a fixed cell, 8 runs (24 atoms, 48 k-points, spin-polarised): from 36 s (1 step) to 93 s (5 steps) on 16 vCPUs (AMD EPYC), summing to 8.6 min.", "r²SCAN+U+rVV10 single point with band energies, 3 runs (24 atoms, 48 k-points, spin-polarised): from 35 s (bands at 19 k-points) to 46 s (bands at 33 k-points) on 16 vCPUs (AMD EPYC), summing to 2.0 min.", "Together these used 2.8 vCPU-hours."]}}